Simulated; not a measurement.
{"formula": "Ca2GaNbO6", "space_group": "P2_1/c", "property": "spin–orbit splittings at the band edges", "method": {"name": "r²SCAN with spin–orbit coupling", "program": "dft", "known_error": "In our tests on 11 semiconductors with no atom heavier than tellurium, r²SCAN's split-off energies were typically 5% under the measured ones (in Carrier and Wei, arXiv:cond-mat/0403409), while its gaps are usually too narrow, and its spin splittings have had only one test against measurement (Sakano et al., arXiv:1205.3005)."}, "notes": ["The bands, and so the gap, were made self-consistent with spin–orbit coupling, with no atom moved.", "The crystal has an inversion, which with time reversal keeps every level twofold, so no band's spins are split.", "Coordinates of k are in the reciprocal axes of the conventional cell.", "The remaining notes are on the crystal's structure and ground state.", "In a wide-gap oxide of Ti, V, Nb, Ta, Mo or W, the gap in r²SCAN is typically 0 to 15% below the measured edge of absorption, by our tests."], "structure": {"cell": {"a": 5.403, "b": 5.517, "c": 9.387, "beta": 124.96}, "sites": [["Ca", "4e", 0.2381, 0.0459, 0.7486], ["Ga", "2a", 0, 0, 0], ["Nb", "2d", 0.5, 0, 0.5], ["O", "4e", 0.1633, 0.2071, 0.4572], ["O", "4e", 0.2494, 0.7082, 0.4553], ["O", "4e", 0.3333, 0.0231, 0.2496]], "relaxed_in": "r²SCAN", "starting_structure": "a guess, made by putting other elements into a known structure and scaling its cell"}, "values": {"r²SCAN_gap_without_the_coupling_eV": 4.26, "r²SCAN_gap_with_the_coupling_eV": 4.25, "valence_top_at": "near k = (0.27, 0.27, −0.31)", "conduction_bottom_at": "Γ", "valence_spin_splitting_meV": 0, "valence_spin_splitting_coefficient_α_eV_Å": 0, "conduction_spin_splitting_meV": 0, "conduction_spin_splitting_coefficient_α_eV_Å": 0}, "ground_state": {"method": "r²SCAN", "program": "dft", "energy_above_hull_meV_per_atom": 2, "magnetic_order": "none"}, "notes_on_the_results": {"notes": ["Without the coupling, neither edge is a threefold level that lies clear of the other bands, so no split-off energy is given."]}, "run_times": {"this_property": ["r²SCAN+SOC single point with band energies (20 atoms, 36 k-points, with a search for the band edges over many further k-points): 14 s on 16 vCPUs (AMD EPYC)."]}}